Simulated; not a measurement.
{"material": "RuO₂ on ZnSe(001)", "family": "semiconductors under one contact", "design": {"semiconductor": "ZnSe", "face": "(001)", "contact": "RuO2"}, "name": "RuO₂ on ZnSe(001)", "semiconductor": "ZnSe", "semiconductor_face": "(001)", "contact": "RuO2", "contact_structure": "rutile type", "contact_space_group": "P4_2/mnm", "spin": "none, so any magnetic order is left out", "terminating_element": null, "segregated_element": null, "method": "Periodic cells of alternating semiconductor and contact, each with two interfaces and its own orientation of the contact, which takes the strain. The learned potential PET-MAD chose each cell's endings and arrangement. Our DFT code then relaxed all but the semiconductor's middle in r²SCAN (PAW, 480 eV). A barrier joins r²SCAN's Fermi level to the bulk's HSE06 band edges through the electrostatic potential in that middle, with spin–orbit coupling in the valence edge. It and the interface energy are means of the cell's two interfaces. The interface energy is against the bulk semiconductor and the strained contact, whose strain energy is the learned potential's, at the chemical potentials given, which are in the middle of any range that is left free, and against the pure element for any added atoms. That with no reservoir has each cell at the potentials that favour it least, of those that the two crystals allow. A relaxation has settled once its forces are under 0.12 eV/Å and the next step promises under 0.03 eV, or once they are under 0.35 eV/Å and two steps have gained under 0.03 eV.", "check_against_measurements": {"summary": "The calculated electron barriers were compared with 84 published values, for cleanly laid metals and a few silicides on 16 semiconductors, and their difference between two semiconductors under one contact was 0.42 eV off (root mean square), or 0.38 eV without two partly finished cases. Diamond, SiC, GaN and ZnO were then set aside, as their barriers had been 0.6 to 1.2 eV off in separate checks of changing the contact, and on the other eleven it was 0.30 eV off, against 0.58 eV for predicting none, with barriers that were 0.16 eV too low on average, and nearly 0.4 eV on ZnS, ZnTe and CdTe. The difference between two contacts on one III–V crystal was worse than predicting none, and so was that between two nitrides or other such compounds on Si or Ge. On Ge, counting a later comparison, six of the seven contacts that were calculated under 0.35 eV measure 0.49 to 0.60. The ordered alloys, InAs, GaSb, AlSb, AlP, BP, BAs, BeTe, CdSe, the polar faces of CdS, compound contacts on any of these but Si and Ge, hole barriers, interface energies and the effect of changing the face are unchecked.", "properties": {"electron barrier": {"bar": "missed, with an error in a change of 0.42 eV, against a bar of 0.40 and 1.50 for predicting no change, once two partly finished cases are counted", "least_change_taken_as_resolved": "0.45 eV"}}, "failed": {"a barrier's change between two contacts on one III–V crystal": "an error in a change of 0.22 eV, against a bar of 0.40 and 0.17 for predicting no change", "a barrier's change between two nitrides or other such compounds on Si or Ge": "an error in a change of 0.36 eV, against a bar of 0.40 and 0.26 for predicting no change"}}, "notes": ["every interface is clean and at 0 K; the search lets the outer 3 to 4 Å of each crystal mix, which for a reactive metal can take up most or all of the contact, as that may be only 11 Å thick", "the search is short and can miss the lowest arrangement, and the barriers have no image lowering or band bending", "the k-mesh is shifted to leave out the zone's centre, so states at a band's very edge aren't sampled; a negative barrier means that the Fermi level lies in the band, and its size is rough", "VASP supplied the band edges' small steps from the k-mesh to the true extrema, and the spin–orbit shift"], "caution": "Some of these results are doubtful; see the notes after them.", "electron_barrier_eV": 1.92, "hole_barrier_eV": 0.37, "hse06_band_gap_eV": 2.29, "interface_energy_J_per_m2": 0.14, "interface_energy_with_no_reservoir_J_per_m2": 1.7, "values_are": "means over the cells", "cells_without_a_result": 0, "barrier_standard_error_eV": 0.1, "barrier_standard_error_is": "from the 0.14 eV by which such a contact's cells usually scatter", "chemical_potentials_against_the_elements_eV": {"Zn": -0.85, "Se": -0.85, "Ru": -1.77, "O": -0.89}, "cells": [{"contact_face": "(110)", "contact_strains_percent": [2.0, 0.0], "area_angstrom2": 80.3, "formula": "O72Ru32Se40Zn47", "electron_barrier_eV": 1.89, "hole_barrier_eV": 0.4, "interface_energy_J_per_m2": 0.22, "rough_electron_barriers_at_the_semiconductors_upper_and_lower_faces_from_the_field_in_its_middle_eV": [1.75, 2.03], "k_mesh": [4, 4, 1], "largest_force_eV_per_angstrom": 0.032, "relaxation_settled": true, "thickest_mixed_layer_angstrom": 0.0, "contact_atoms": 104, "contact_atoms_over_3.6_angstrom_from_the_semiconductors": 57, "structure_from_the_learned_potential": {"lattice_angstrom": [[4.007, 8.015, 0.0], [-8.015, 4.007, 0.0], [-3.527, -2.728, 38.027]], "species": ["O", "O", "O", "O", "Ru", "Ru", "Ru", "Ru", "Ru", "O", "Ru", "O", "O", "O", "Ru", "Ru", "O", "O", "O", "O", "O", "O", "O", "O", "O", "O", "O", "O", "Zn", "Zn", "Zn", "Zn", "Zn", "Zn", "Se", "Se", "Se", "Se", "Se", "Zn", "Zn", "Zn", "Zn", "Zn", "Se", "Se", "Se", "Se", "Se", "Zn", "Zn", "Zn", "Zn", "Zn", "Se", "Se", "Se", "Se", "Se", "Zn", "Zn", "Zn", "Zn", "Zn", "Se", "Se", "Se", "Se", "Se", "Zn", "Zn", "Zn", "Zn", "Zn", "Se", "Se", "Se", "Se", "Se", "Zn", "Zn", "Zn", "Zn", "Zn", "Se", "Se", "Se", "Se", "Se", "Zn", "Zn", "Zn", "Zn", "Zn", "Se", "Se", "Se", "Se", "Se", "Zn", "Zn", "Zn", "Zn", "Zn", "Se", "Se", "Se", "Se", "Se", "Zn", "Zn", "Zn", "Zn", "Zn", "Zn", "O", "O", "O", "O", "O", "O", "O", "O", "O", "Ru", "O", "Ru", "O", "O", "Ru", "O", "Ru", "Ru", "Ru", "O", "O", "Ru", "Ru", "O", "O", "O", "O", "O", "O", "O", "O", "O", "O", "O", "O", "O", "Ru", "Ru", "Ru", "Ru", "Ru", "Ru", "Ru", "Ru", "O", "O", "O", "O", "O", "O", "O", "O", "O", "O", "O", "O", "O", "O", "O", "O", "Ru", "Ru", "Ru", "Ru", "Ru", "Ru", "Ru", "Ru", "O", "O", "O", "O", "O", "O", "O", "O"], "cartesian_positions_angstrom": [[-4.507, 4.525, -14.114], [-3.504, 11.53, -14.113], [-1.502, 5.538, -14.045], [1.505, 6.509, -14.046], [-3.064, 5.056, -12.873], [-2.499, 8.531, -12.905], [-5.511, 7.524, -12.91], [3.066, 6.991, -12.867], [-0.462, 2.494, -12.889], [-4.375, 9.164, -12.912], [0.468, 9.554, -12.883], [-3.635, 6.89, -12.911], [-1.386, 10.18, -12.906], [-6.623, 5.872, -12.905], [0.004, 6.022, -12.838], [-6.009, 4.019, -12.861], [0.593, 4.174, -12.867], [-0.586, 7.871, -12.86], [-1.647, 0.841, -12.785], [-2.357, 3.191, -12.792], [-3.484, 11.511, -11.736], [-4.519, 4.536, -11.737], [1.567, 6.522, -11.522], [-1.56, 5.508, -11.514], [-5.595, 7.516, -11.024], [-2.411, 8.541, -11.021], [-3.505, 1.824, -10.835], [-0.492, 2.214, -10.835], [-2.133, 3.393, -10.585], [2.154, 8.684, -10.57], [-2.001, 6.778, -10.14], [2.016, 5.267, -10.134], [-6.654, 6.156, -10.043], [-1.348, 9.895, -10.037], [-6.01, 4.013, -8.824], [2.099, 7.561, -8.512], [-2.1, 4.474, -8.502], [-1.89, 8.2, -8.225], [1.89, 3.833, -8.226], [-7.904, 3.947, -7.235], [-4.116, 4.066, -7.233], [0.18, 7.995, -7.034], [-0.182, 4.024, -7.035], [-4.008, 8.012, -6.978], [0.024, 10.082, -5.707], [-4.022, 5.974, -5.635], [-3.993, 10.053, -5.638], [-0.024, 1.938, -5.708], [-0.0, 6.01, -5.596], [2.004, 6.011, -4.25], [-2.004, 2.004, -4.25], [-2.004, 6.011, -4.25], [-2.004, 10.018, -4.25], [-6.011, 6.011, -4.25], [2.004, 8.014, -2.834], [-2.004, 4.007, -2.834], [-2.004, 8.014, -2.834], [-6.011, 4.007, -2.834], [-6.011, 8.014, -2.834], [-4.007, 8.014, -1.417], [0.0, 0.0, -1.417], [0.0, 4.007, -1.417], [0.0, 8.014, -1.417], [-4.007, 4.007, -1.417], [-4.007, 10.018, 0.0], [0.0, 2.004, 0.0], [0.0, 6.011, 0.0], [0.0, 10.018, 0.0], [-4.007, 6.011, 0.0], [-2.004, 6.011, 1.417], [-2.004, 10.018, 1.417], [-6.011, 6.011, 1.417], [2.004, 6.011, 1.417], [-2.004, 2.004, 1.417], [-2.004, 8.014, 2.834], [-6.011, 4.007, 2.834], [-6.011, 8.014, 2.834], [2.004, 8.014, 2.834], [-2.004, 4.007, 2.834], [0.0, 4.007, 4.25], [0.0, 8.014, 4.25], [-4.007, 4.007, 4.25], [-4.007, 8.014, 4.25], [0.0, 0.0, 4.25], [0.005, 6.0, 5.664], [-0.01, 10.024, 5.663], [-3.996, 6.012, 5.651], [-4.008, 10.016, 5.666], [-0.016, 2.009, 5.672], [-6.002, 6.013, 7.063], [-1.998, 5.967, 7.086], [2.01, 5.998, 7.097], [-2.026, 2.066, 7.108], [-2.013, 10.005, 7.099], [1.965, 8.044, 8.456], [-5.967, 4.015, 8.472], [-1.963, 7.968, 8.48], [-6.018, 7.987, 8.501], [-2.068, 4.038, 8.586], [-0.001, 0.13, 9.779], [-3.96, 7.917, 9.864], [0.002, 8.084, 9.945], [-0.016, 4.102, 9.949], [-4.087, 3.949, 10.093], [-3.916, 10.06, 10.986], [-0.104, 2.058, 11.314], [0.207, 6.094, 11.354], [-0.004, 9.92, 11.488], [-4.268, 6.019, 11.473], [2.438, 5.691, 12.728], [-2.316, 10.218, 12.8], [-6.346, 6.666, 12.825], [-1.944, 1.99, 12.933], [-0.666, 5.102, 13.319], [-3.85, 4.712, 13.478], [1.22, 4.455, 13.655], [-2.08, 3.843, 13.676], [-3.954, 9.786, 13.834], [-5.092, 3.212, 13.851], [-1.154, 0.891, 14.389], [-5.996, 5.786, 14.49], [-3.012, 6.689, 14.511], [-0.032, 7.791, 14.524], [-0.845, 5.408, 15.5], [-1.518, 7.312, 15.617], [2.111, 6.415, 15.659], [1.453, 8.259, 15.643], [-2.113, 9.165, 15.681], [-0.127, 3.11, 15.698], [0.465, 1.266, 15.667], [-3.167, 2.126, 15.714], [-4.002, 9.804, 15.726], [-5.026, 2.808, 15.732], [1.059, 4.728, 15.722], [-2.935, 11.455, 15.747], [-3.869, 4.443, 15.77], [-2.001, 3.75, 15.756], [-4.495, 6.314, 15.735], [-5.094, 8.133, 15.775], [-1.04, 0.765, 16.874], [-6.049, 5.773, 16.899], [-0.03, 7.758, 16.902], [-2.975, 6.8, 16.919], [-2.006, 3.782, 17.661], [-5.022, 2.772, 17.66], [0.974, 4.803, 17.635], [-4.016, 9.804, 17.66], [0.095, 2.433, 18.839], [1.096, 9.447, 18.842], [-4.91, 7.446, 18.836], [-1.903, 8.452, 18.862], [-0.518, 4.286, 18.859], [-3.52, 3.289, 18.871], [2.486, 5.289, 18.849], [-2.518, 10.303, 18.872], [-1.027, 0.78, 18.822], [-0.024, 7.792, 18.84], [-6.034, 5.789, 18.835], [-3.017, 6.798, 18.855], [-1.137, 6.138, 18.868], [-4.138, 5.14, 18.852], [1.865, 7.139, 18.843], [-7.152, 4.133, 18.852], [-2.016, 3.784, 20.078], [-5.02, 2.791, 20.081], [0.987, 4.785, 20.057], [-4.028, 9.795, 20.061], [-1.028, 0.784, 20.768], [-0.024, 7.8, 20.785], [-6.02, 5.799, 20.775], [-3.02, 6.802, 20.794], [-2.904, 11.462, 21.991], [2.098, 6.45, 21.983], [-3.905, 4.448, 22.015], [-0.906, 5.445, 22.006], [0.483, 1.287, 21.97], [1.482, 8.299, 21.984], [-4.521, 6.298, 21.993], [-1.52, 7.3, 22.008], [-4.024, 9.806, 21.992], [0.981, 4.794, 21.992], [-5.022, 2.796, 22.03], [-2.024, 3.791, 22.029], [-0.137, 3.135, 21.999], [-3.141, 2.136, 22.018], [-5.142, 8.147, 21.993], [-2.135, 9.155, 22.011], [-1.022, 0.784, 23.181], [-0.022, 7.803, 23.214], [-6.025, 5.793, 23.185], [-3.014, 6.792, 23.219]]}, "structure_relaxed_in_r2scan": {"lattice_angstrom": [[4.007, 8.015, 0.0], [-8.015, 4.007, 0.0], [-3.53, -2.721, 38.055]], "species": ["O", "O", "O", "O", "Ru", "Ru", "Ru", "Ru", "Ru", "O", "Ru", "O", "O", "O", "Ru", "Ru", "O", "O", "O", "O", "O", "O", "O", "O", "O", "O", "O", "O", "Zn", "Zn", "Zn", "Zn", "Zn", "Zn", "Se", "Se", "Se", "Se", "Se", "Zn", "Zn", "Zn", "Zn", "Zn", "Se", "Se", "Se", "Se", "Se", "Zn", "Zn", "Zn", "Zn", "Zn", "Se", "Se", "Se", "Se", "Se", "Zn", "Zn", "Zn", "Zn", "Zn", "Se", "Se", "Se", "Se", "Se", "Zn", "Zn", "Zn", "Zn", "Zn", "Se", "Se", "Se", "Se", "Se", "Zn", "Zn", "Zn", "Zn", "Zn", "Se", "Se", "Se", "Se", "Se", "Zn", "Zn", "Zn", "Zn", "Zn", "Se", "Se", "Se", "Se", "Se", "Zn", "Zn", "Zn", "Zn", "Zn", "Se", "Se", "Se", "Se", "Se", "Zn", "Zn", "Zn", "Zn", "Zn", "Zn", "O", "O", "O", "O", "O", "O", "O", "O", "O", "Ru", "O", "Ru", "O", "O", "Ru", "O", "Ru", "Ru", "Ru", "O", "O", "Ru", "Ru", "O", "O", "O", "O", "O", "O", "O", "O", "O", "O", "O", "O", "O", "Ru", "Ru", "Ru", "Ru", "Ru", "Ru", "Ru", "Ru", "O", "O", "O", "O", "O", "O", "O", "O", "O", "O", "O", "O", "O", "O", "O", "O", "Ru", "Ru", "Ru", "Ru", "Ru", "Ru", "Ru", "Ru", "O", "O", "O", "O", "O", "O", "O", "O"], "cartesian_positions_angstrom": [[-4.54, 4.504, -14.125], [-3.494, 11.529, -14.122], [-1.51, 5.523, -14.083], [1.506, 6.504, -14.077], [-3.051, 5.048, -12.889], [-2.51, 8.522, -12.926], [-5.512, 7.517, -12.927], [3.036, 6.986, -12.877], [-0.478, 2.501, -12.94], [-4.385, 9.166, -12.947], [0.474, 9.53, -12.932], [-3.634, 6.876, -12.946], [-1.391, 10.167, -12.919], [-6.63, 5.87, -12.916], [-0.005, 6.012, -12.846], [-6.017, 4.01, -12.863], [0.588, 4.169, -12.919], [-0.593, 7.858, -12.903], [-1.646, 0.828, -12.827], [-2.368, 3.189, -12.854], [-3.481, 11.514, -11.774], [-4.538, 4.521, -11.784], [1.545, 6.483, -11.562], [-1.56, 5.497, -11.529], [-5.59, 7.529, -11.051], [-2.415, 8.512, -11.05], [-3.492, 1.827, -10.873], [-0.499, 2.241, -10.868], [-2.132, 3.417, -10.594], [2.173, 8.744, -10.533], [-2.015, 6.753, -10.14], [2.014, 5.281, -10.136], [-6.686, 6.188, -10.041], [-1.31, 9.857, -10.048], [-6.012, 4.012, -8.863], [2.098, 7.539, -8.527], [-2.1, 4.48, -8.497], [-1.877, 8.193, -8.239], [1.882, 3.84, -8.234], [-7.889, 3.939, -7.241], [-4.138, 4.074, -7.235], [0.185, 7.995, -7.012], [-0.184, 4.024, -7.007], [-4.003, 8.015, -6.98], [0.025, 10.088, -5.716], [-4.024, 5.978, -5.648], [-3.991, 10.053, -5.65], [-0.025, 1.93, -5.717], [0.002, 6.012, -5.598], [2.004, 6.011, -4.25], [-2.004, 2.004, -4.25], [-2.004, 6.011, -4.25], [-2.004, 10.018, -4.25], [-6.011, 6.011, -4.25], [2.004, 8.014, -2.834], [-2.004, 4.007, -2.834], [-2.004, 8.014, -2.834], [-6.011, 4.007, -2.834], [-6.011, 8.014, -2.834], [-4.007, 8.014, -1.417], [0.0, 0.0, -1.417], [0.0, 4.007, -1.417], [0.0, 8.014, -1.417], [-4.007, 4.007, -1.417], [-4.007, 10.018, 0.0], [0.0, 2.004, 0.0], [0.0, 6.011, 0.0], [0.0, 10.018, 0.0], [-4.007, 6.011, 0.0], [-2.004, 6.011, 1.417], [-2.004, 10.018, 1.417], [-6.011, 6.011, 1.417], [2.004, 6.011, 1.417], [-2.004, 2.004, 1.417], [-2.004, 8.014, 2.834], [-6.011, 4.007, 2.834], [-6.011, 8.014, 2.834], [2.004, 8.014, 2.834], [-2.004, 4.007, 2.834], [0.0, 4.007, 4.25], [0.0, 8.014, 4.25], [-4.007, 4.007, 4.25], [-4.007, 8.014, 4.25], [0.0, 0.0, 4.25], [0.006, 6.002, 5.671], [-0.01, 10.026, 5.666], [-3.992, 6.014, 5.655], [-4.008, 10.019, 5.673], [-0.016, 2.011, 5.677], [-5.999, 6.017, 7.047], [-1.997, 5.971, 7.079], [2.01, 6.012, 7.092], [-2.028, 2.074, 7.096], [-2.011, 10.011, 7.089], [1.961, 8.06, 8.46], [-5.968, 4.024, 8.472], [-1.962, 7.976, 8.485], [-6.009, 7.993, 8.491], [-2.068, 4.044, 8.586], [-0.004, 0.142, 9.765], [-3.962, 7.946, 9.849], [-0.002, 8.097, 9.946], [-0.005, 4.109, 9.916], [-4.091, 3.974, 10.076], [-3.928, 10.08, 11.002], [-0.081, 2.071, 11.302], [0.227, 6.092, 11.348], [-0.002, 9.939, 11.502], [-4.232, 6.032, 11.496], [2.44, 5.65, 12.756], [-2.33, 10.203, 12.808], [-6.312, 6.648, 12.824], [-1.916, 1.97, 12.914], [-0.65, 5.01, 13.256], [-3.839, 4.612, 13.431], [1.215, 4.421, 13.686], [-2.062, 3.805, 13.705], [-3.944, 9.708, 13.867], [-5.118, 3.178, 13.888], [-1.148, 0.828, 14.345], [-6.006, 5.755, 14.498], [-2.977, 6.692, 14.51], [-0.021, 7.757, 14.597], [-0.842, 5.378, 15.562], [-1.523, 7.265, 15.631], [2.128, 6.394, 15.672], [1.489, 8.254, 15.642], [-2.108, 9.134, 15.723], [-0.116, 3.07, 15.737], [0.464, 1.23, 15.656], [-3.142, 2.107, 15.731], [-3.992, 9.773, 15.754], [-5.011, 2.765, 15.767], [1.053, 4.711, 15.759], [-2.935, 11.429, 15.793], [-3.87, 4.429, 15.766], [-1.985, 3.729, 15.798], [-4.501, 6.29, 15.717], [-5.094, 8.097, 15.812], [-1.059, 0.745, 16.903], [-6.038, 5.751, 16.893], [-0.028, 7.742, 16.912], [-2.958, 6.778, 16.932], [-2.017, 3.78, 17.685], [-5.028, 2.771, 17.675], [0.967, 4.799, 17.66], [-4.028, 9.795, 17.678], [0.087, 2.44, 18.834], [1.085, 9.455, 18.834], [-4.921, 7.449, 18.83], [-1.908, 8.458, 18.851], [-0.523, 4.285, 18.888], [-3.529, 3.296, 18.897], [2.48, 5.285, 18.88], [-2.53, 10.301, 18.894], [-1.032, 0.779, 18.823], [-0.024, 7.791, 18.83], [-6.042, 5.785, 18.82], [-3.024, 6.795, 18.846], [-1.138, 6.133, 18.869], [-4.146, 5.132, 18.851], [1.864, 7.13, 18.85], [-7.156, 4.122, 18.85], [-2.021, 3.785, 20.115], [-5.028, 2.791, 20.108], [0.978, 4.78, 20.094], [-4.036, 9.787, 20.098], [-1.035, 0.781, 20.756], [-0.032, 7.794, 20.773], [-6.027, 5.796, 20.76], [-3.026, 6.799, 20.778], [-2.913, 11.463, 22.014], [2.094, 6.447, 22.006], [-3.918, 4.449, 22.028], [-0.914, 5.442, 22.029], [0.478, 1.28, 21.973], [1.48, 8.294, 21.982], [-4.535, 6.29, 21.986], [-1.526, 7.292, 21.998], [-4.028, 9.797, 22.022], [0.973, 4.785, 22.024], [-5.027, 2.787, 22.049], [-2.031, 3.782, 22.053], [-0.14, 3.121, 22.023], [-3.142, 2.122, 22.031], [-5.15, 8.136, 22.015], [-2.137, 9.143, 22.028], [-1.029, 0.778, 23.193], [-0.028, 7.802, 23.212], [-6.031, 5.791, 23.192], [-3.025, 6.784, 23.219]]}}, {"contact_face": "(100)", "contact_strains_percent": [0.0, -3.9], "area_angstrom2": 80.3, "formula": "O72Ru30Se35Zn44", "electron_barrier_eV": 1.95, "hole_barrier_eV": 0.34, "interface_energy_J_per_m2": 0.05, "rough_electron_barriers_at_the_semiconductors_upper_and_lower_faces_from_the_field_in_its_middle_eV": [2.09, 1.82], "k_mesh": [4, 4, 1], "largest_force_eV_per_angstrom": 0.096, "relaxation_settled": true, "thickest_mixed_layer_angstrom": 0.8, "contact_atoms": 102, "contact_atoms_over_3.6_angstrom_from_the_semiconductors": 53, "structure_from_the_learned_potential": {"lattice_angstrom": [[4.007, 8.015, 0.0], [-8.015, 4.007, 0.0], [-1.836, 2.055, 34.811]], "species": ["O", "O", "O", "O", "O", "O", "O", "O", "O", "O", "O", "O", "Ru", "Ru", "Ru", "Ru", "Ru", "Ru", "O", "O", "O", "O", "O", "O", "O", "Zn", "O", "O", "O", "O", "O", "Zn", "Zn", "Zn", "Zn", "Zn", "Zn", "Se", "Se", "Se", "Se", "Se", "Zn", "Zn", "Zn", "Zn", "Zn", "Se", "Se", "Se", "Se", "Se", "Zn", "Zn", "Zn", "Zn", "Zn", "Se", "Se", "Se", "Se", "Se", "Zn", "Zn", "Zn", "Zn", "Zn", "Se", "Se", "Se", "Se", "Se", "Zn", "Zn", "Zn", "Zn", "Zn", "Se", "Se", "Se", "Se", "Se", "Zn", "Zn", "Zn", "Zn", "Zn", "Se", "Se", "Se", "Se", "Se", "Zn", "Zn", "Zn", "Zn", "Zn", "Se", "Se", "Se", "Se", "Se", "Zn", "Zn", "Zn", "Zn", "Zn", "Zn", "O", "O", "O", "O", "O", "O", "O", "O", "O", "O", "Zn", "O", "O", "Ru", "Ru", "Ru", "Ru", "Ru", "Ru", "O", "O", "O", "O", "O", "O", "O", "O", "O", "O", "O", "O", "Ru", "Ru", "Ru", "Ru", "Ru", "Ru", "O", "O", "O", "O", "O", "O", "O", "O", "O", "O", "O", "O", "Ru", "Ru", "Ru", "Ru", "Ru", "Ru", "O", "O", "O", "O", "O", "O", "O", "O", "O", "O", "O", "O", "Ru", "Ru", "Ru", "Ru", "Ru", "Ru"], "cartesian_positions_angstrom": [[-4.162, 7.773, -14.176], [1.129, 5.108, -14.18], [-1.532, 6.582, -14.189], [-3.558, 2.507, -14.212], [-0.771, 1.204, -14.175], [-6.274, 3.81, -14.141], [-3.912, 5.106, -13.643], [-4.584, 10.44, -13.568], [-1.214, 3.821, -13.555], [-6.432, 6.444, -13.506], [-1.919, 9.267, -13.493], [0.838, 7.86, -13.507], [0.584, 3.912, -12.716], [-2.201, 5.386, -12.755], [2.695, 8.034, -12.72], [-0.151, 9.468, -12.692], [-4.55, 6.617, -12.641], [-2.934, 10.836, -12.603], [-5.591, 8.113, -12.047], [-0.426, 5.492, -11.985], [-2.278, 1.53, -11.962], [-5.218, 2.887, -11.842], [-2.788, 6.996, -11.826], [-7.665, 4.401, -11.65], [-2.739, 4.37, -11.311], [0.222, 7.034, -11.181], [2.086, 6.875, -11.181], [0.159, 2.99, -11.08], [-0.567, 8.676, -10.993], [-4.805, 5.873, -10.911], [-3.495, 9.949, -10.834], [-1.722, 2.859, -10.642], [-6.533, 5.924, -10.148], [-5.232, 9.116, -10.495], [-3.024, 5.913, -9.972], [3.587, 7.55, -9.961], [-1.782, 9.766, -9.917], [-6.083, 3.936, -8.569], [-5.999, 7.951, -8.548], [-2.086, 4.07, -8.494], [-2.088, 7.818, -8.47], [2.107, 8.494, -8.382], [-0.045, 4.09, -7.168], [0.019, 7.92, -7.188], [-4.058, 3.945, -7.082], [-4.044, 7.988, -7.059], [-8.005, 4.04, -6.974], [-0.026, 9.949, -5.694], [-4.025, 5.965, -5.657], [-4.014, 10.003, -5.647], [0.029, 2.095, -5.649], [0.015, 6.013, -5.662], [2.004, 6.011, -4.25], [-2.004, 2.004, -4.25], [-2.004, 6.011, -4.25], [-2.004, 10.018, -4.25], [-6.011, 6.011, -4.25], [2.004, 8.014, -2.834], [-2.004, 4.007, -2.834], [-2.004, 8.014, -2.834], [-6.011, 4.007, -2.834], [-6.011, 8.014, -2.834], [-4.007, 8.014, -1.417], [0.0, 0.0, -1.417], [0.0, 4.007, -1.417], [0.0, 8.014, -1.417], [-4.007, 4.007, -1.417], [-4.007, 10.018, 0.0], [0.0, 2.004, 0.0], [0.0, 6.011, 0.0], [0.0, 10.018, 0.0], [-4.007, 6.011, 0.0], [-2.004, 6.011, 1.417], [-2.004, 10.018, 1.417], [-6.011, 6.011, 1.417], [2.004, 6.011, 1.417], [-2.004, 2.004, 1.417], [-2.004, 8.014, 2.834], [-6.011, 4.007, 2.834], [-6.011, 8.014, 2.834], [2.004, 8.014, 2.834], [-2.004, 4.007, 2.834], [0.0, 4.007, 4.25], [0.0, 8.014, 4.25], [-4.007, 4.007, 4.25], [-4.007, 8.014, 4.25], [0.0, 0.0, 4.25], [0.057, 6.027, 5.676], [0.063, 10.013, 5.676], [-3.918, 6.007, 5.636], [-4.07, 10.029, 5.625], [-0.045, 1.982, 5.67], [-5.945, 6.057, 6.961], [-2.015, 9.967, 6.943], [-1.884, 6.083, 7.148], [2.038, 6.024, 7.227], [-2.007, 1.929, 7.258], [-2.426, 8.093, 8.326], [1.528, 3.917, 8.361], [-5.884, 4.007, 8.301], [-2.019, 4.048, 8.548], [2.256, 7.957, 8.713], [-5.247, 7.946, 10.265], [-7.144, 4.597, 10.194], [-4.028, 3.932, 9.939], [-1.743, 8.463, 10.529], [1.1, 7.272, 10.716], [-1.088, 3.384, 10.697], [-3.552, 8.244, 11.214], [-0.716, 7.059, 11.27], [1.938, 5.614, 11.269], [-2.924, 3.022, 11.245], [-0.128, 1.829, 11.237], [-5.326, 4.483, 11.27], [-3.062, 5.693, 11.911], [-3.521, 11.447, 11.832], [-1.149, 9.804, 11.859], [-5.64, 7.123, 12.101], [-4.314, 9.827, 12.009], [-0.449, 4.556, 12.094], [1.582, 8.581, 12.155], [-1.39, 6.094, 12.792], [-3.86, 7.113, 12.849], [-5.764, 3.431, 12.759], [-3.424, 2.084, 12.788], [-0.601, 0.84, 12.832], [1.322, 4.608, 12.896], [-4.799, 8.825, 13.671], [-6.812, 4.904, 13.652], [0.452, 6.186, 13.66], [-1.622, 2.275, 13.684], [-2.192, 7.64, 13.713], [-4.11, 3.598, 13.783], [2.858, 7.561, 14.254], [-2.462, 10.324, 14.248], [-1.856, 4.983, 14.335], [0.774, 3.497, 14.335], [-4.495, 6.143, 14.388], [0.073, 8.889, 14.305], [-3.546, 4.706, 15.276], [-1.658, 8.787, 15.182], [-6.286, 6.016, 15.182], [-4.196, 10.088, 15.162], [-0.996, 3.425, 15.172], [1.05, 7.38, 15.084], [-5.333, 4.552, 16.075], [-3.383, 8.577, 16.102], [-0.054, 1.911, 15.988], [2.043, 5.916, 15.96], [-2.679, 3.192, 16.134], [-0.696, 7.27, 16.009], [-3.018, 5.915, 16.695], [-1.016, 9.899, 16.658], [-5.702, 7.205, 16.586], [-3.667, 11.28, 16.604], [-0.323, 4.614, 16.592], [1.625, 8.528, 16.538], [-3.985, 7.413, 17.526], [-5.942, 3.377, 17.505], [1.46, 4.744, 17.422], [-0.657, 0.734, 17.433], [-1.252, 6.092, 17.485], [-3.252, 1.984, 17.52], [-4.185, 3.488, 18.375], [-2.219, 7.552, 18.38], [-6.929, 4.866, 18.303], [-4.843, 8.957, 18.359], [-1.503, 2.233, 18.359], [0.513, 6.207, 18.305], [-4.594, 6.183, 18.922], [-2.51, 10.251, 18.973], [0.844, 3.583, 18.846], [2.799, 7.597, 18.889], [-1.826, 4.901, 18.944], [0.149, 8.823, 18.946], [-3.607, 4.72, 19.783], [-1.598, 8.727, 19.824], [-6.374, 6.034, 19.738], [-4.281, 10.154, 19.81], [-0.862, 3.405, 19.785], [1.075, 7.317, 19.795]]}, "structure_relaxed_in_r2scan": {"lattice_angstrom": [[4.007, 8.015, 0.0], [-8.015, 4.007, 0.0], [-1.907, 1.908, 34.81]], "species": ["O", "O", "O", "O", "O", "O", "O", "O", "O", "O", "O", "O", "Ru", "Ru", "Ru", "Ru", "Ru", "Ru", "O", "O", "O", "O", "O", "O", "O", "Zn", "O", "O", "O", "O", "O", "Zn", "Zn", "Zn", "Zn", "Zn", "Zn", "Se", "Se", "Se", "Se", "Se", "Zn", "Zn", "Zn", "Zn", "Zn", "Se", "Se", "Se", "Se", "Se", "Zn", "Zn", "Zn", "Zn", "Zn", "Se", "Se", "Se", "Se", "Se", "Zn", "Zn", "Zn", "Zn", "Zn", "Se", "Se", "Se", "Se", "Se", "Zn", "Zn", "Zn", "Zn", "Zn", "Se", "Se", "Se", "Se", "Se", "Zn", "Zn", "Zn", "Zn", "Zn", "Se", "Se", "Se", "Se", "Se", "Zn", "Zn", "Zn", "Zn", "Zn", "Se", "Se", "Se", "Se", "Se", "Zn", "Zn", "Zn", "Zn", "Zn", "Zn", "O", "O", "O", "O", "O", "O", "O", "O", "O", "O", "Zn", "O", "O", "Ru", "Ru", "Ru", "Ru", "Ru", "Ru", "O", "O", "O", "O", "O", "O", "O", "O", "O", "O", "O", "O", "Ru", "Ru", "Ru", "Ru", "Ru", "Ru", "O", "O", "O", "O", "O", "O", "O", "O", "O", "O", "O", "O", "Ru", "Ru", "Ru", "Ru", "Ru", "Ru", "O", "O", "O", "O", "O", "O", "O", "O", "O", "O", "O", "O", "Ru", "Ru", "Ru", "Ru", "Ru", "Ru"], "cartesian_positions_angstrom": [[-4.102, 7.929, -14.19], [1.179, 5.252, -14.149], [-1.479, 6.695, -14.155], [-3.499, 2.6, -14.198], [-0.754, 1.316, -14.151], [-6.207, 3.973, -14.191], [-3.86, 5.212, -13.694], [-4.5, 10.595, -13.592], [-1.157, 3.958, -13.574], [-6.409, 6.576, -13.558], [-1.861, 9.411, -13.514], [0.885, 8.002, -13.483], [0.63, 4.037, -12.75], [-2.163, 5.516, -12.772], [2.737, 8.17, -12.703], [-0.105, 9.58, -12.699], [-4.483, 6.724, -12.694], [-2.861, 10.998, -12.633], [-5.564, 8.183, -12.054], [-0.387, 5.585, -11.96], [-2.271, 1.633, -11.916], [-5.139, 3.01, -11.939], [-2.795, 7.107, -11.784], [-7.6, 4.528, -11.631], [-2.716, 4.465, -11.35], [0.277, 7.102, -11.065], [2.137, 6.948, -11.201], [0.16, 3.071, -11.173], [-0.593, 8.724, -11.051], [-4.808, 5.904, -10.989], [-3.451, 10.034, -10.874], [-1.706, 2.962, -10.633], [-6.538, 5.956, -10.238], [-5.18, 9.194, -10.511], [-3.081, 5.918, -9.978], [3.65, 7.607, -9.961], [-1.842, 9.665, -9.886], [-6.067, 3.937, -8.601], [-5.998, 7.976, -8.598], [-2.076, 4.077, -8.488], [-2.081, 7.748, -8.45], [2.079, 8.493, -8.409], [-0.024, 4.081, -7.159], [0.021, 7.934, -7.142], [-4.059, 3.954, -7.072], [-4.068, 7.98, -7.06], [-8.014, 4.037, -6.987], [-0.026, 9.961, -5.691], [-4.027, 5.966, -5.657], [-4.016, 10.002, -5.664], [0.03, 2.087, -5.662], [0.019, 6.005, -5.662], [2.004, 6.011, -4.25], [-2.004, 2.004, -4.25], [-2.004, 6.011, -4.25], [-2.004, 10.018, -4.25], [-6.011, 6.011, -4.25], [2.004, 8.014, -2.834], [-2.004, 4.007, -2.834], [-2.004, 8.014, -2.834], [-6.011, 4.007, -2.834], [-6.011, 8.014, -2.834], [-4.007, 8.014, -1.417], [0.0, 0.0, -1.417], [0.0, 4.007, -1.417], [0.0, 8.014, -1.417], [-4.007, 4.007, -1.417], [-4.007, 10.018, 0.0], [0.0, 2.004, 0.0], [0.0, 6.011, 0.0], [0.0, 10.018, 0.0], [-4.007, 6.011, 0.0], [-2.004, 6.011, 1.417], [-2.004, 10.018, 1.417], [-6.011, 6.011, 1.417], [2.004, 6.011, 1.417], [-2.004, 2.004, 1.417], [-2.004, 8.014, 2.834], [-6.011, 4.007, 2.834], [-6.011, 8.014, 2.834], [2.004, 8.014, 2.834], [-2.004, 4.007, 2.834], [0.0, 4.007, 4.25], [0.0, 8.014, 4.25], [-4.007, 4.007, 4.25], [-4.007, 8.014, 4.25], [0.0, 0.0, 4.25], [0.059, 6.029, 5.682], [0.063, 10.011, 5.676], [-3.936, 6.007, 5.639], [-4.062, 10.034, 5.638], [-0.054, 1.981, 5.673], [-5.967, 6.057, 6.959], [-2.006, 9.996, 6.948], [-1.908, 6.06, 7.11], [2.042, 6.034, 7.222], [-2.015, 1.937, 7.245], [-2.373, 8.089, 8.31], [1.506, 3.925, 8.37], [-5.851, 4.019, 8.349], [-2.034, 4.045, 8.555], [2.28, 7.97, 8.736], [-5.205, 7.995, 10.233], [-7.248, 4.572, 10.162], [-4.011, 4.004, 10.019], [-1.744, 8.484, 10.51], [1.125, 7.284, 10.748], [-1.078, 3.357, 10.684], [-3.543, 8.245, 11.225], [-0.701, 7.132, 11.338], [1.959, 5.622, 11.31], [-2.909, 3.039, 11.274], [-0.12, 1.827, 11.302], [-5.34, 4.513, 11.324], [-3.052, 5.68, 11.861], [-3.533, 11.465, 11.859], [-1.141, 9.846, 11.794], [-5.676, 7.123, 12.124], [-4.281, 9.822, 12.037], [-0.419, 4.568, 12.044], [1.598, 8.622, 12.159], [-1.39, 6.074, 12.761], [-3.892, 7.059, 12.834], [-5.762, 3.437, 12.774], [-3.472, 2.095, 12.807], [-0.619, 0.841, 12.881], [1.314, 4.593, 12.912], [-4.824, 8.776, 13.687], [-6.842, 4.925, 13.687], [0.458, 6.178, 13.661], [-1.668, 2.27, 13.704], [-2.264, 7.617, 13.711], [-4.092, 3.608, 13.797], [2.848, 7.536, 14.259], [-2.462, 10.33, 14.185], [-1.834, 5.033, 14.28], [0.746, 3.501, 14.359], [-4.515, 6.114, 14.399], [0.033, 8.857, 14.287], [-3.499, 4.686, 15.279], [-1.724, 8.765, 15.155], [-6.295, 6.028, 15.205], [-4.188, 10.041, 15.146], [-1.057, 3.455, 15.183], [1.03, 7.368, 15.086], [-5.325, 4.554, 16.067], [-3.418, 8.51, 16.116], [-0.073, 1.91, 16.004], [2.021, 5.893, 15.973], [-2.734, 3.13, 16.158], [-0.717, 7.26, 16.0], [-3.017, 5.89, 16.678], [-1.069, 9.85, 16.614], [-5.721, 7.212, 16.624], [-3.672, 11.241, 16.571], [-0.363, 4.617, 16.594], [1.61, 8.505, 16.558], [-3.972, 7.381, 17.547], [-5.954, 3.345, 17.475], [1.409, 4.742, 17.454], [-0.651, 0.679, 17.433], [-1.272, 6.107, 17.496], [-3.327, 1.946, 17.518], [-4.206, 3.484, 18.38], [-2.215, 7.575, 18.41], [-6.913, 4.85, 18.298], [-4.868, 8.911, 18.373], [-1.558, 2.176, 18.348], [0.49, 6.229, 18.336], [-4.572, 6.177, 18.899], [-2.527, 10.251, 18.948], [0.782, 3.544, 18.84], [2.799, 7.55, 18.879], [-1.848, 4.898, 18.918], [0.124, 8.845, 18.946], [-3.636, 4.688, 19.78], [-1.613, 8.736, 19.852], [-6.358, 5.983, 19.708], [-4.272, 10.126, 19.822], [-0.943, 3.378, 19.762], [1.05, 7.337, 19.801]]}}], "notes_on_the_results": {"notes": ["at hole barriers under 0.21 eV the Fermi level is inside r²SCAN's own valence band, whose holes may hold the barrier up", "the search could add or remove atoms at the chemical potentials given, as if from a reservoir, and the interface energy includes what that gained; had the two crystals been their only source, with pure elements left over, the same cells would give 1.70 J/m², or less if those elements reacted in turn", "the calculated gap is 0.2 to 0.4 eV narrower than the measured one"]}, "run_times": ["structure search with the learned potential PET-MAD, 3 runs (181 to 199 atoms): 801 to 835 s each on 16 vCPUs (AMD EPYC, Intel Xeon).", "r²SCAN relaxation in our DFT code, 2 runs (181 to 191 atoms): 710 to 719 s each on 16 vCPUs (Intel Xeon).", "r²SCAN single point in our DFT code (191 atoms): 1,046 s on 60 vCPUs (Intel Xeon).", "r²SCAN single point in our DFT code (181 atoms): 433 s on 16 vCPUs (AMD EPYC)."]}